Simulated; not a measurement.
{"formula": "LaEuIr2B2N2", "space_group": "P4mm", "property": "Bader charges", "method": {"name": "r²SCAN, with Bader's analysis of the density", "program": "our DFT code", "known_error": "In our tests on over 100 crystals, our DFT code's and VASP's mean charges of an element differed by 0.01 e in the median, and by about 0.3 e at most, in perchlorates, where our DFT code's match a calculation with all the electrons."}, "notes": ["A Bader charge is not an oxidation state: in a salt it's usually smaller, and in an alloy it also counts how the atoms share the space.", "Our own script averages the atoms' charges, and gives any maximum of the density on a bond between two like atoms of a non-metal or metalloid to those atoms.", "Electrons between the atoms, as in an electride, count as an atom's unless the density has a maximum there.", "The values leave out spin–orbit coupling.", "The remaining notes are on the crystal's structure and ground state.", "r²SCAN puts Eu's filled 4f levels too high, which narrows the gap of a compound of divalent Eu or closes it, and its volume can be 5% too small. It also binds trivalent Eu too weakly, by about 0.6 eV for each Eu atom beyond its usual error, in our test against measurement.", "r²SCAN can choose the wrong magnetic order in a metal."], "caution": "The crystal's structure or ground state is in some doubt; see the notes after the results.", "structure": {"cell": {"a": 3.823, "c": 7.636}, "sites": [["La", "1a", 0, 0, 0], ["Eu", "1b", 0.5, 0.5, 0.3326], ["Ir", "2c", 0.5, 0, 0.6654], ["B", "1a", 0, 0, 0.5157], ["B", "1b", 0.5, 0.5, 0.8159], ["N", "1a", 0, 0, 0.3249], ["N", "1b", 0.5, 0.5, 0.0091]], "relaxed_in": "r²SCAN", "starting_structure": "a calculated one from the Open Quantum Materials Database"}, "values": {"mean_charges_e": {"La": 1.82, "Eu": 1.59, "Ir": -0.64, "B": 0.93, "N": -1.99}, "mean_basin_volumes_Å3": {"La": 18.8, "Eu": 17.0, "Ir": 17.7, "B": 4.9, "N": 15.4}}, "ground_state": {"method": "r²SCAN", "program": "our DFT code", "energy_above_hull_meV_per_atom": 0, "magnetic_order": "ferromagnetic", "kind_of_order_is_decided_in_this_method": false}, "notes_on_the_results": {"notes": ["The remaining notes are on the crystal's structure and ground state.", "The magnetic order is undecided, since the lowest states are too close to rank with confidence."]}, "run_times": {"this_property": ["Our DFT code, r²SCAN single point with Bader charges (8 atoms, 800 k-points, spin-polarised): 64 s on 4 vCPUs (AMD EPYC)."]}}